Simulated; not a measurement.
{"formula": "NdPt5", "space_group": "P6/mmm", "property": "relaxed structure and formation energy", "method": {"name": "r²SCAN", "program": "our DFT code", "known_error": "On compounds of trivalent lanthanides with 4f in the core in our tests, it missed measured volumes by 1.5% and five formation enthalpies by 0.1 eV per atom on average. Its competing phases and elements may have used one too. Put on one zero, their energies agreed within 0.13 meV per atom in nine of ten, but about one magnetic run in fifty ended in another state."}, "notes": ["A learned potential took the relaxation's first steps, and DFT finished it. No distortion of lower symmetry was looked for, except any that an order of spins or orbitals brings, so the crystal may be unstable against one.", "The values with spin–orbit coupling rest on a further run, with no atom moved. All the others leave it out. In our tests on six compounds, our DFT code and VASP differed by 0.01 eV per atom on average in the coupling's effect on the formation energy. The coupling's change in the states at the Fermi level is from a coarse mesh of k-points, which in our tests left it up to 0.06 per eV per atom off.", "The hull is built from a list of measured and predicted phases of these elements, in the same method. Most of those were relaxed by a learned potential and then loosely by DFT, which in a few left the potential's cell as it was.", "The states at the Fermi level are averaged over about 0.1 eV.", "A label such as Pt1 counts that element's sites, in the structure's order.", "The formation energy is relative to double hcp Nd and fcc Pt.", "Our list of phases has no other structure of this formula, so none was compared.", "Nd is calculated as trivalent, with its 4f electrons held in the core, so their moment and levels are left out. Its PAW file is pslibrary's, regenerated with an added f projector that was set by agreement with VASP.", "Holding 4f in the core leaves false steps in formation energy from one lanthanide to the next. The energy above the hull mostly cancels these steps. A frozen 4f shell overstates the lanthanides' contraction. In our r²SCAN tests against measured cells, insulators' volumes were typically 2% too large with Pr or Nd and 1 to 2% too small with Dy to Tm, against 0.5% too large with Y, La or Lu.", "Its values with spin–orbit coupling are our DFT code's without it, plus the changes that VASP finds in r²SCAN, since our DFT code can't add it with our PAW files that hold 4f electrons in the core."], "structure": {"cell": {"a": 5.375, "c": 4.415}, "sites": [["Nd", "1a", 0, 0, 0], ["Pt", "2c", "1/3", "2/3", 0], ["Pt", "3g", 0.5, 0, 0.5]], "relaxed_in": "r²SCAN", "before_relaxation": {"source": "a measured one from the Crystallography Open Database", "space_group": "P6/mmm", "cell": {"a": 5.346, "c": 4.392}, "sites": [["Nd", "1a", 0, 0, 0], ["Pt", "2c", "1/3", "2/3", 0], ["Pt", "3g", 0.5, 0, 0.5]]}}, "values": {"formation_energy_eV_per_atom": -0.778, "energy_above_hull_meV_per_atom": 0, "band_gap_eV": 0.0, "states_at_fermi_level_per_eV_per_atom": 0.65, "unenhanced_sommerfeld_coefficient_mJ_per_K2_per_mol_of_atoms": 1.54, "density_g_per_cm3": 16.83, "volume_Å3_per_atom": 18.41, "magnetic_order_without_4f_moments": "none", "formation_energy_with_spin_orbit_eV_per_atom": -0.748, "band_gap_with_spin_orbit_eV": 0.0, "states_at_fermi_level_with_spin_orbit_per_eV_per_atom": 0.66, "dimensions_of_bonding": 3, "is_polar": false, "nearest_neighbours_Å": {"Pt–Pt": 2.69, "Nd–Pt": 3.1}, "neighbours": {"Nd": "18 Pt (6 at 3.10 and 12 at 3.48 Å)", "Pt1": "9 Pt (6 at 2.70 and 3 at 3.10 Å) and 3 Nd at 3.10 Å", "Pt2": "8 Pt (4 at 2.69 and 4 at 2.70 Å) and 4 Nd at 3.48 Å [icosahedron]"}, "lowest_mixture_of_other_formulas": [{"formula": "NdPt4", "space_group": "C2/m", "share_of_atoms": 0.833, "formation_energy_eV_per_atom": -0.865, "structure_is_by_analogy": true}, {"formula": "Pt", "share_of_atoms": 0.167}], "energy_above_that_mixture_meV_per_atom": -57}, "measured": ["Measured at an unlisted temperature: a = 5.346 Å and c = 4.392 Å (Journal of Alloys and Compounds 216, 251, 1994; COD 1539794). The relaxed volume is 1.6% larger.", "The measured enthalpy of formation is −0.57 ± 0.032 eV per atom, by high-temperature direct synthesis calorimetry, taken here to be of the form with space group P6/mmm (Guo and Kleppa, Metallurgical and Materials Transactions B, 1995).", "A measured enthalpy of formation is usually for about 298 K, and from the elements in their standard states. It includes zero-point motion and the heat that the compound and its elements take up from 0 K, which a calculated formation energy leaves out.", "Measured: formation enthalpy -330 kJ/mol (powder, direct synthesis calorimetry).", "Measured: volume 18.12 Å³/atom (diffraction)."], "notes_on_the_results": {"notes": ["The relaxed crystal is itself among the listed phases, one from the Materials Project, and the Materials Project or the COD lists a sample in its space group.", "No lower state came from starting with parallel spins."]}, "run_times": {"relaxation_and_ground_state": ["Our DFT code, r²SCAN single point, 5 runs (6 atoms): from 8 s (392 k-points, spin-polarised, light settings) to 17 s (891 k-points) on 4 vCPUs (Intel Xeon), summing to 61 s.", "Our DFT code, r²SCAN relaxation (6 atoms, 441 k-points, 4 steps): 22 s on 4 vCPUs (Intel Xeon).", "Our DFT code, r²SCAN single point with band energies (6 atoms, 576 k-points, bands at 166 k-points): 10 s on 4 vCPUs (Intel Xeon)."]}}